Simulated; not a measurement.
{"formula": "SiTe2", "space_group": "I-42d", "property": "dielectric response", "method": {"name": "r²SCAN perturbation theory for the field, and r²SCAN+rVV10 finite displacements for the vibrations, at 0 K", "program": "dft", "known_error": "In our tests against measurements, in r²SCAN, electronic permittivities of main-group and closed-shell compounds were typically 4% too high (65 crystals), and static ones under 20 were 4% off (85, mostly measured at room temperature)."}, "notes": ["In our tests on crystals that have gaps under 1.5 eV and no Pb or Bi, the electronic permittivity was up to 40% off.", "The indices and the reflectance, at normal incidence, hold well below the gap and above the vibrations, and the polarisability is by Clausius and Mossotti's relation. A single permittivity is a mean over directions, and the single index and the reflectance follow from the mean electronic permittivity. The principal indices are listed lowest first, and the birefringence is their spread.", "Tensors have x along a and y in the plane of a and b, and a Born tensor is that of the atom at its site's listed position, with a row for each direction of the field.", "The listed frequencies are harmonic, at Γ and transverse, with each degenerate set given once. Stability away from Γ wasn't calculated.", "The static permittivity is for a cell that keeps its shape, so it leaves out any part from a piezoelectric strain.", "The values leave out spin–orbit coupling.", "The remaining notes are on the crystal's structure and ground state.", "Without spin–orbit coupling, a narrow gap in r²SCAN+rVV10 of a compound of Sb, Te, Hg or Tl can be too wide as well as too narrow.", "With spin–orbit coupling a gap in r²SCAN+rVV10 is usually too narrow, so it needn't be nearer the real one than the gap without."], "structure": {"cell": {"a": 6.337, "c": 9.912}, "sites": [["Si", "4a", 0, 0, 0], ["Te", "8d", 0.2403, 0.25, 0.125]], "relaxed_in": "r²SCAN+rVV10", "starting_structure": "a calculated one from the Open Quantum Materials Database"}, "values": {"static_permittivity": 9.98, "electronic_permittivity": 8.14, "ionic_permittivity": 1.84, "refractive_index": 2.85, "principal_refractive_indices": [2.837, 2.861, 2.861], "birefringence": 0.024, "reflectance_below_the_gap": 0.231, "electronic_polarisability_Å3_per_formula_unit": 16.7, "static_permittivity_tensor": [[10.0, 0, 0], [0, 10.0, 0], [0, 0, 9.91]], "electronic_permittivity_tensor": [[8.18, 0, 0], [0, 8.18, 0], [0, 0, 8.05]], "born_charges_e": [{"site": "Si", "mean": 2.41, "tensor": [[2.49, -1.07, 0], [1.07, 2.49, 0], [0, 0, 2.23]]}, {"site": "Te", "mean": -1.2, "tensor": [[-0.76, 0, 0], [0, -1.73, -0.41], [0, -0.31, -1.12]]}], "infrared_active_frequencies_cm-1": [50, 91, 95, 290, 339, 380], "permittivity_that_each_adds": [0.4, 0.26, 0.03, 0.36, 0.67, 0.12], "other_optical_frequencies_cm-1": [73, 126, 132, 152, 334], "highest_polar_longitudinal_frequency_cm-1": 387}, "ground_state": {"method": "r²SCAN+rVV10", "program": "dft", "energy_above_hull_meV_per_atom": 3, "magnetic_order": "none"}, "notes_on_the_results": {"notes": ["Of the 1.84 that the ions add to the mean permittivity, 0.67 comes from the vibration at 339 cm⁻¹ (kinetic energy 88% Si and 12% Te), 0.40 from that at 50 cm⁻¹ (98% Te) and 0.36 from that at 290 cm⁻¹ (80% Si and 20% Te). The polar vibrations' mean frequency, weighted by what each adds and taken over inverse squares, is 95 cm⁻¹.", "The lowest optical vibration's kinetic energy is 98% Te, and the highest one's 89% Si and 11% Te."]}, "run_times": {"this_property": ["r²SCAN+rVV10 finite-difference Γ-point phonons with their ground state (6 atoms, 75 k-points): 21 s on 16 vCPUs (AMD EPYC).", "r²SCAN DFPT permittivity and Born charges with their ground state (6 atoms, 75 k-points, further k-points of its own for the field's response): 46 s on 4 vCPUs (AMD EPYC).", "Together these used 8.7 vCPU-minutes."]}}